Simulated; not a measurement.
{"material": "amorphous Al₃₄Ba₃₀La₂₈Si₈ oxide", "nominal_atomic_percent": {"Al": 14.23, "Ba": 12.55, "La": 11.72, "O": 58.16, "Si": 3.35}, "how_its_cells_were_made": "The learned potential PET-MAD-S 1.6 cooled 6 melts of about 100 atoms (starting temperature 3900 to 4300 K) at 85 to 95 K/ps, with its pressure corrected to DFT's, to 45% of their starting temperature, and then to 300 K in a few ps. VASP, in r²SCAN+rVV10 without spin, then relaxed each glass's atoms and volume at 0 K. Springs kept the hot anions from pairing. So fast a quench leaves more disorder than a real glass has, and the composition may really crystallise or unmix.", "cell": "Number 4 of 6. One cell's values scatter about the glass's.", "atoms_in_the_cell": {"Al": 14, "Ba": 12, "La": 12, "O": 57, "Si": 3}, "structure": {"method": "A learned potential's quench, last relaxed in r²SCAN+rVV10 by our DFT code.", "cubic_cell_side_angstrom": 11.639, "positions_angstrom": {"Al": [[4.29, 0.31, 3.42], [11.26, 0.87, 10.95], [0.52, 2.28, 1.32], [5.43, 10.72, 5.87], [1.46, 7.78, 0.46], [3.06, 4.74, 4.66], [9.0, 0.49, 2.72], [5.99, 3.08, 10.71], [2.41, 6.47, 7.14], [1.69, 2.0, 4.1], [6.32, 4.44, 4.31], [6.84, 1.48, 4.81], [9.11, 3.09, 0.57], [1.72, 4.9, 1.85]], "Ba": [[1.23, 10.76, 2.87], [3.06, 4.15, 9.74], [10.19, 9.5, 0.66], [7.48, 9.78, 8.11], [8.19, 6.26, 2.38], [9.94, 3.3, 4.43], [4.18, 8.35, 9.25], [11.41, 8.59, 8.73], [4.6, 6.69, 1.14], [11.46, 5.12, 10.98], [8.12, 5.83, 9.94], [3.26, 11.11, 0.02]], "La": [[0.32, 7.19, 4.01], [4.83, 0.98, 8.38], [6.02, 4.7, 7.3], [8.9, 7.02, 6.18], [10.42, 11.02, 5.53], [5.3, 7.39, 5.43], [4.59, 3.01, 1.83], [6.49, 9.76, 2.85], [7.37, 0.33, 11.27], [8.98, 2.15, 8.46], [2.29, 10.27, 6.42], [0.93, 2.27, 7.12]], "O": [[2.97, 1.4, 3.04], [8.07, 4.17, 8.0], [0.74, 0.64, 0.71], [0.26, 5.31, 2.67], [6.14, 7.28, 10.69], [4.05, 10.89, 4.79], [0.66, 1.41, 9.53], [1.78, 3.42, 0.85], [6.11, 9.91, 10.83], [0.02, 7.66, 11.09], [2.19, 8.18, 7.48], [3.04, 2.29, 7.96], [6.07, 0.68, 6.19], [9.6, 0.48, 10.58], [0.32, 10.71, 10.33], [2.52, 6.27, 5.37], [8.43, 8.65, 10.34], [9.71, 7.4, 4.06], [0.85, 8.4, 2.01], [7.75, 2.85, 11.01], [7.38, 8.36, 1.1], [4.76, 4.66, 5.12], [10.43, 11.19, 3.11], [2.9, 8.6, 11.51], [5.5, 3.27, 9.05], [8.91, 2.12, 2.02], [0.48, 11.17, 7.68], [5.67, 1.38, 3.49], [10.81, 2.58, 0.11], [8.09, 11.05, 1.67], [5.21, 1.57, 11.28], [10.2, 6.34, 8.38], [7.15, 0.65, 8.93], [9.23, 4.83, 0.52], [2.06, 6.08, 0.59], [4.75, 10.19, 7.38], [1.25, 0.73, 5.24], [3.15, 4.78, 2.89], [9.56, 9.23, 6.83], [0.32, 2.28, 3.05], [6.22, 4.4, 2.59], [10.8, 5.28, 6.06], [2.69, 11.18, 9.05], [5.07, 4.3, 11.57], [3.9, 5.94, 7.91], [6.75, 7.08, 7.36], [7.17, 5.87, 4.89], [2.03, 3.39, 5.11], [8.31, 0.62, 4.35], [0.67, 9.45, 5.03], [7.16, 3.16, 5.16], [1.1, 5.57, 7.92], [4.59, 10.84, 2.12], [5.49, 7.72, 3.28], [11.0, 3.78, 8.41], [6.51, 9.49, 5.27], [10.22, 1.58, 6.56]], "Si": [[1.1, 11.49, 9.15], [7.01, 8.57, 11.16], [11.14, 5.22, 7.65]]}}, "density": {"method": "The volume that VASP's r²SCAN+rVV10 gave after the learned potential's quench.", "known_error": "It was 4% from the measured density (root mean square) in 45 oxide glasses and dense films.", "g_per_cm3": 4.94}, "thermal_conductivity": {"method": "Calculated by the harmonic theory of Allen and Feldman, in r²SCAN+rVV10 without spin, by our plane-wave PAW DFT code. That relaxed the cell's atoms again at its volume, to 0.003 eV/Å, and found its force constants by perturbation theory, at 500 eV and Γ. They were interpolated to 4×4×4 wavevectors, with the long-ranged forces of the Born charges. A mode's diffusivity sums its couplings to the others by the heat flux, and we gave that sum's delta function a Gaussian's standard deviation of 0.98 meV, which is four spacings of the lower half of the modes. The modes have Bose–Einstein statistics, and the structure is frozen at every temperature. Anharmonicity, the long free paths of sound waves, any electrons' heat and a film's interfaces are left out.", "known_error": "It usually reads low, and it failed its check on films. For about 55 bulk oxide glasses at room temperature, it gave a median 0.8 of the measured value, and 0.65 to 1.1 for eight in ten. About a quarter of those were measured as diffusivities, which we multiplied by our own heat capacities. For 19 oxide and nitride films the median was 0.8 too, but that range was 0.5 to 1.6, and it predicted the changes between one laboratory's films no better than assuming none. In–Zn and In–Ga–Zn oxides read 0.45 to 0.75, and no oxide of Hf or Zr could be checked. Other temperatures are nearly unchecked, and the cold values can be much lower still, as Si₃N₄'s was at 100 K.", "cautions": ["Some of these results are doubtful; see the notes after them."], "at_300_k_w_per_m_k": 0.615, "along_x_y_and_z_at_300_k_w_per_m_k": [0.631, 0.603, 0.609], "by_temperature_w_per_m_k": {"100 K": 0.361, "150 K": 0.467, "200 K": 0.537, "250 K": 0.583, "300 K": 0.615, "400 K": 0.653, "500 K": 0.674, "600 K": 0.687}, "notes_on_the_results": {"cautions": ["In this cell, some interpolated modes away from Γ are imaginary, and are left out."]}}, "dielectric_response": {"method": "Perturbation theory in r²SCAN+rVV10 by our DFT code, on a shifted 2×2×2 mesh, with the ions' part from the harmonic modes at Γ. One soft mode can dominate that part in a cell.", "known_error": "These weren't themselves checked against measurements. In 356 oxide cells both constants were a median 2% above those of a method in VASP, whose static constant erred by about 25% against measured oxides. That one was 1.6 to 1.8 times too high for five of nine films with much La or Zr, and only 0.4 to 0.6 of the four highest measured constants, those of Nb₂O₅, SrTa₂O₆, LaLuO₃ and a bismuth borate.", "electronic_dielectric_constant": 3.39, "static_dielectric_constant": 17.1, "mean_born_charges_e": {"Al": 2.56, "Ba": 2.68, "La": 3.91, "O": -2.17, "Si": 2.89}}, "run_times": ["r²SCAN+rVV10 relaxation, perturbation theory with a field and Allen–Feldman sums in our DFT code (98 atoms): 511 s on 16 vCPUs (AMD EPYC)."]}